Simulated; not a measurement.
{"formula": "TlInAt2", "space_group": "R-3m", "property": "band gap", "method": {"name": "HSE06, without phonons or spin–orbit coupling, but for the values that name the coupling", "program": "dft", "known_error": "In our tests on ten halides of Tl or Pb, HSE06 without spin–orbit coupling missed the measured gap by 0.3 eV on average, either way."}, "notes": ["The change that spin–orbit coupling makes to the gap is from HSE06 made self-consistent with it.", "In our tests on five halides of Tl or Pb, HSE06's gap with the coupling was 0.4 to 1.0 eV narrower than the measured one.", "Coordinates of k are in the reciprocal axes of the conventional cell.", "The remaining notes are on the crystal's structure and ground state.", "Nearly all the compounds of At from which the hull is built are copies of like elements' compounds, so a missing competing phase is likelier than usual.", "Spin–orbit coupling, left out unless a result names it, is strong in At. In our r²SCAN tests it raised four astatides' formation energies by 0.2 eV per At atom, lowered KAtF₄'s by as much, and narrowed the astatides' gaps by up to 0.9 eV.", "The ground state's two gaps alone don't show whether spin–orbit coupling has inverted the bands."], "caution": "Some of these results are doubtful; see the notes after them.", "structure": {"cell": {"a": 4.963, "c": 24.298}, "sites": [["Tl", "3a", 0, 0, 0], ["In", "3b", 0, 0, 0.5], ["At", "6c", 0, 0, 0.2489]], "relaxed_in": "r²SCAN+rVV10", "starting_structure": "a guess, made by putting other elements into another crystal's structure, with its cell estimated from like compounds, by learned potentials and a fit to DFT's volumes"}, "values": {"band_gap_eV": 1.48, "gap_type": "direct", "valence_top_at": "zone-boundary point k = (0, 0.5, 1)", "conduction_bottom_at": "zone-boundary point k = (0, 0.5, 1)", "least_direct_gap_eV": 1.48, "band_gap_with_spin_orbit_eV": 1.02, "least_direct_gap_with_spin_orbit_eV": 1.02}, "ground_state": {"method": "r²SCAN+rVV10", "program": "dft", "energy_above_hull_meV_per_atom": 35, "band_gap_eV": 1.23, "band_gap_with_spin_orbit_eV": 0.82, "magnetic_order": "none"}, "notes_on_the_results": {"notes": ["The conduction bands are as low at Γ, to within 0.01 eV.", "In so narrow a gap the coupling may have inverted the bands, which this calculation doesn't check."]}, "run_times": {"this_property": ["HSE06 single point (4 atoms, 108 k-points): 13 s on 16 vCPUs (Intel Xeon).", "HSE06+SOC single point (4 atoms, 108 k-points): 3.5 min on 16 vCPUs (Intel Xeon).", "Together these used 59 vCPU-minutes."]}}